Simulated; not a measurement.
{"series": "A metal's adatom takes a ligand from the terrace and desorbs (the metal and its face: Nb on Nb(110); the element that it takes: F; the atoms of that element that it already has: 4; its other ligands, which are O atoms: 0)", "what_changes": "the atoms of that element on the cell's terrace", "about": "These values are gathered from the members' own records, and the series may have further members that aren't given here. A pair of members is compared in the methods that have both. The methods disagree on it if two put it in opposite orders, each by more than any stated margin, and it's otherwise too close to tell if one is within that margin. Signs are counted likewise. A percentage is null where the mean size is within the margin. Agreement between methods doesn't show that they're right.", "quantities": [{"quantity": "the barrier to the ligand's uptake, from the lowest earlier minimum, in eV", "methods_and_checks": ["Plane-wave PAW DFT on slabs in the DFT code, with no zero-point terms. A learned potential proposed the structures, r²SCAN+rVV10 converged them, and any other method is a single point on those. This sort of step hasn't been checked against measurements. In a related check of 14 measured bonds of H, O, Cl and I atoms to metals, r²SCAN+rVV10 overbound by a mean 12% (28% in the four with a halogen), where RPBE erred by 5%. RPBE has no dispersion term, so can put a state that dispersion binds, as it does a large adsorbed molecule, far too high. The methods' agreement is therefore also counted without it. Each member's path starts from just one arrangement. So a difference of several tenths of an eV, or as much as a barrier itself, may only reflect the side from which the ligand comes, or a missed path."], "members": [{"member": "1", "note": "The barrier counts from before a move of 5.2 Å to the path's start, whose own saddle wasn't located. ", "r²SCAN+rVV10": 0.72, "rev-vdW-DF2": 0.73, "RPBE": 0.88}, {"member": "4", "note": "The path rises with no saddle."}, {"member": "9", "note": "The barrier counts from before a move of 1.2 Å to the path's start, whose own saddle wasn't located. ", "r²SCAN+rVV10": 0.77, "rev-vdW-DF2": 0.76, "RPBE": 0.93}], "agreement": {"margin": 0.03, "all methods but RPBE": {"on_each_member's_sign": {"agree": 2, "disagree": 0}, "on_each_pair's_order": {"agree": 0, "disagree": 0, "too_close_to_tell": 1}}, "all methods": {"on_each_member's_sign": {"agree": 2, "disagree": 0}, "on_each_pair's_order": {"agree": 0, "disagree": 0, "too_close_to_tell": 1}}, "rev-vdW-DF2 against r²SCAN+rVV10": {"on_each_member's_sign": {"agree": 2, "disagree": 0}, "on_each_pair's_order": {"agree": 0, "disagree": 0, "too_close_to_tell": 1}, "mean_difference": 0.0, "mean_absolute_difference_as_percent_of_the_mean_size": 1.3, "mean_absolute_difference_in_changes_between_members_as_percent_of_their_mean_size": 40.0}, "RPBE against r²SCAN+rVV10": {"on_each_member's_sign": {"agree": 2, "disagree": 0}, "on_each_pair's_order": {"agree": 1, "disagree": 0}, "mean_difference": 0.16, "mean_absolute_difference_as_percent_of_the_mean_size": 21.5, "mean_absolute_difference_in_changes_between_members_as_percent_of_their_mean_size": 0.0}}}, {"quantity": "the reaction energy of the ligand's uptake, to the lowest adsorbed product found, in eV", "methods_and_checks": ["Plane-wave PAW DFT on slabs in the DFT code, with no zero-point terms. A learned potential proposed the structures, r²SCAN+rVV10 converged them, and any other method is a single point on those. This sort of step hasn't been checked against measurements. In a related check of 14 measured bonds of H, O, Cl and I atoms to metals, r²SCAN+rVV10 overbound by a mean 12% (28% in the four with a halogen), where RPBE erred by 5%. RPBE has no dispersion term, so can put a state that dispersion binds, as it does a large adsorbed molecule, far too high. The methods' agreement is therefore also counted without it."], "members": [{"member": "1", "r²SCAN+rVV10": 0.71, "rev-vdW-DF2": 0.73, "RPBE": 0.9}, {"member": "4", "r²SCAN+rVV10": 0.73, "rev-vdW-DF2": 0.78}, {"member": "9", "r²SCAN+rVV10": 0.55, "rev-vdW-DF2": 0.55, "RPBE": 0.66}]}, {"quantity": "the desorption energy of the lowest adsorbed product found, in eV", "methods_and_checks": ["Plane-wave PAW DFT on slabs in the DFT code, with no zero-point terms. A learned potential proposed the structures, r²SCAN+rVV10 converged them, and any other method is a single point on those. This sort of step hasn't been checked against measurements. In a related check of 14 measured bonds of H, O, Cl and I atoms to metals, r²SCAN+rVV10 overbound by a mean 12% (28% in the four with a halogen), where RPBE erred by 5%. RPBE has no dispersion term, so can put a state that dispersion binds, as it does a large adsorbed molecule, far too high. The methods' agreement is therefore also counted without it."], "members": [{"member": "1", "r²SCAN+rVV10": 3.4, "rev-vdW-DF2": 2.65}, {"member": "4", "r²SCAN+rVV10": 3.43, "rev-vdW-DF2": 2.65}, {"member": "9", "r²SCAN+rVV10": 3.25, "rev-vdW-DF2": 2.53, "RPBE": 1.02}]}, {"quantity": "the reaction energy, to the product in the gas, in eV", "methods_and_checks": ["Plane-wave PAW DFT on slabs in the DFT code, with no zero-point terms. A learned potential proposed the structures, r²SCAN+rVV10 converged them, and any other method is a single point on those. This sort of step hasn't been checked against measurements. In a related check of 14 measured bonds of H, O, Cl and I atoms to metals, r²SCAN+rVV10 overbound by a mean 12% (28% in the four with a halogen), where RPBE erred by 5%. RPBE has no dispersion term, so can put a state that dispersion binds, as it does a large adsorbed molecule, far too high. The methods' agreement is therefore also counted without it."], "members": [{"member": "1", "r²SCAN+rVV10": 4.11, "rev-vdW-DF2": 3.38, "RPBE": 1.96}, {"member": "4", "r²SCAN+rVV10": 4.16, "rev-vdW-DF2": 3.43, "RPBE": 2.1}, {"member": "9", "r²SCAN+rVV10": 3.8, "rev-vdW-DF2": 3.08, "RPBE": 1.67}], "agreement": {"margin": 0.03, "all methods but RPBE": {"on_each_member's_sign": {"agree": 3, "disagree": 0}, "on_each_pair's_order": {"agree": 3, "disagree": 0}}, "all methods": {"on_each_member's_sign": {"agree": 3, "disagree": 0}, "on_each_pair's_order": {"agree": 3, "disagree": 0}}, "rev-vdW-DF2 against r²SCAN+rVV10": {"on_each_member's_sign": {"agree": 3, "disagree": 0}, "on_each_pair's_order": {"agree": 3, "disagree": 0}, "mean_difference": -0.727, "mean_absolute_difference_as_percent_of_the_mean_size": 18.1, "mean_absolute_difference_in_changes_between_members_as_percent_of_their_mean_size": 2.8}, "RPBE against r²SCAN+rVV10": {"on_each_member's_sign": {"agree": 3, "disagree": 0}, "on_each_pair's_order": {"agree": 3, "disagree": 0}, "mean_difference": -2.11, "mean_absolute_difference_as_percent_of_the_mean_size": 52.5, "mean_absolute_difference_in_changes_between_members_as_percent_of_their_mean_size": 25.0}}}]}